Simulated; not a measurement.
{"conductor": "Pt (fcc)", "space_group": "Fm-3m (225)", "shape": "a free-standing wire along [111]", "atoms_in_the_bare_cut's_repeat": "Pt7", "nominal_diameter_nm_at_PBEsol's_lattice": 0.44, "series": ["The wires of Pt (fcc) along [111]"], "about": "The ballistic conductance counts the channels that are open along the current, with the atoms at rest. It's the most that this perfect periodic structure could pass, with ideal contacts, and isn't a resistivity: a real line conducts far less once it's longer than a mean free path, and roughness can scatter its surface's states most.", "method": "Plane-wave PAW DFT in VASP, in PBEsol, r²SCAN and RPBE, at 450 eV, with the datasets Pt, about 11 Å of vacuum and no dipole correction. The structure is PBEsol's, and in r²SCAN and RPBE it's scaled evenly to that method's own bulk volume, without being relaxed again. The self-consistent run, which gives the work function, has a Gaussian smearing of 0.06 eV, and k-points that span 60 Å or more. In its fixed potential we took the bands and their slopes at 40 k-points in PBEsol, on a mesh that is 4 times as fine near the Fermi level. Our own script then continued each level linearly across its cell of that mesh, found the chemical potential at 300 K, and averaged the number of open channels over the electrons' energies. The bulk's values are calculated likewise, along the same direction. The nominal diameter and cross-section are those of a cylinder that holds the conductor's atoms at the bulk's mean volume for an atom. The excess energy is at 0 K, over as much of the bulk crystal as its atoms make. 1 fΩ m² is 10⁻¹⁵ Ω m², and one quantum is 77.5 µS.", "structure_found_by": "Of the round cuts of about this diameter through the crystal, we took the one that breaks the fewest bonds for its girth, by a count of bonds and not by DFT. It keeps PBEsol's bulk lattice along its axis, in the shortest repeat. PBEsol relaxed all its atoms, both as cut and from a shaken start with no symmetry. The shaken one ended no lower, to within 4 meV, so PBEsol then relaxed the other. Longer repeats and other packings weren't searched, so it needn't be the lowest form, and a real wire might reconstruct or break up. PBEsol's relaxation has 0.1 eV of smearing, and k-points that span 40 Å or more. With those it also tried a start with parallel moments and one with mixed signs. The cell is 0.299 eV lower with moments, so it was relaxed again with them, and the other methods start from those. Each method's final run also started from larger moments, whose state is taken, with no further relaxation, if it's over 3 meV lower. PBEsol was also searched again with its final run's settings, from parallel and mixed moments, and the lowest settled state is taken if it's over 3 meV lower, in that method alone and with no further relaxation. Another magnetic order may be lower still.", "tests": "Our sums gave free electrons' exact conductance within 1% in one, two and three dimensions, but they can miscount at a node or a small gap, usually upwards, unless the mesh there is very fine. Several metals' bulk conductances are within about 1% of those that a second code, our DFT code, gave by another method, and CoSi's and CuAl2's within 3%. A finer mesh moved most tested bulks' by at most about 1%. In six wires, of Cu, Ru, Mo, NiAl, CoSi and NbAs, a cutoff of 600 eV, 5 Å more vacuum or denser k-points in the self-consistent run moved r²SCAN's conductance by at most 1.3%, its excess energy by 0.2% and its work function by 0.09 eV (2%). Two other settings matter more. ", "lab_check": "The conductance hasn't been checked against measurements. The work functions missed our check, on 24 clean faces of ten elements, in films of 1.5 nm or more, against Derry, Kern and Worth's recommended values (as arXiv:1902.07811 quotes them). On average r²SCAN's were 0.28 eV (5.9%) off, PBEsol's 0.20 eV (4.2%) and RPBE's 0.41 eV (8.7%), mostly too low, where our mark was 5%. Their changes between faces were 38 to 43% off, against a mark of 35%, though about 89% had the right sign.", "doubts": ["Some of these results are doubtful; see the notes after them."], "results": {"PBEsol": {"ballistic_conductance_along": {"[111]": {"in_quanta_of_2e2_over_h": 2.2, "per_area_of_the_cross_section_per_fOhm_m2": 1.1, "the_bulk's_per_fOhm_m2": 2.11, "over_the_bulk's": 0.522, "quanta_with_the_chemical_potential_shifted_by_eV": {"-0.2": 1.99, "-0.1": 2.46, "+0.1": 2.03, "+0.2": 1.58}, "percent_in_the_up_spin": 68, "conductivity_over_the_bulk's_if_all_states_had_one_lifetime": 0.368}}, "density_of_states_at_the_chemical_potential_per_eV_and_atom_of_the_conductor": 2.15, "the_bulk's_density_of_states": 2.0, "work_function_eV": 5.18, "excess_energy_eV_per_atom": 2.239, "excess_energy_per_nominal_surface_J_m2": 2.65, "moments_in_the_atoms'_spheres_muB": {"least": 0.21, "most": 0.76, "sum": 4.77}}, "r²SCAN": {"lengths_scaled_by": 1.0068, "ballistic_conductance_along": {"[111]": {"in_quanta_of_2e2_over_h": 1.74, "per_area_of_the_cross_section_per_fOhm_m2": 0.858, "the_bulk's_per_fOhm_m2": 2.0, "over_the_bulk's": 0.428, "quanta_with_the_chemical_potential_shifted_by_eV": {"-0.2": 2.93, "-0.1": 2.82, "+0.1": 1.7, "+0.2": 1.57}, "percent_in_the_up_spin": 60, "conductivity_over_the_bulk's_if_all_states_had_one_lifetime": 0.513}}, "density_of_states_at_the_chemical_potential_per_eV_and_atom_of_the_conductor": 0.791, "the_bulk's_density_of_states": 1.97, "work_function_eV": 5.0, "excess_energy_eV_per_atom": 1.999, "excess_energy_per_nominal_surface_J_m2": 2.34, "moments_in_the_atoms'_spheres_muB": {"least": 0.18, "most": 0.9, "sum": 5.58}}, "RPBE": {"lengths_scaled_by": 1.0189, "ballistic_conductance_along": {"[111]": {"in_quanta_of_2e2_over_h": 2.27, "per_area_of_the_cross_section_per_fOhm_m2": 1.09, "the_bulk's_per_fOhm_m2": 1.99, "over_the_bulk's": 0.55, "quanta_with_the_chemical_potential_shifted_by_eV": {"-0.2": 2.34, "-0.1": 2.68, "+0.1": 1.91, "+0.2": 1.52}, "percent_in_the_up_spin": 65, "conductivity_over_the_bulk's_if_all_states_had_one_lifetime": 0.454}}, "density_of_states_at_the_chemical_potential_per_eV_and_atom_of_the_conductor": 2.6, "the_bulk's_density_of_states": 2.21, "work_function_eV": 4.97, "excess_energy_eV_per_atom": 1.627, "excess_energy_per_nominal_surface_J_m2": 1.86, "moments_in_the_atoms'_spheres_muB": {"least": 0.22, "most": 0.8, "sum": 5.02}}, "PBEsol+SOC": {"no_result": "It's magnetic in PBEsol, and we added spin–orbit coupling only where there are no moments."}}, "agreement_on_the_conductance_per_area": {"[111]": {"range_across_methods_as_percent_of_their_mean": 24, "it_is": "below the bulk's in every method"}}, "inside_the_wire": {"about": "In PBEsol. The shares of the conductance along [111] weigh each state by its projections on the atoms' spheres, which favour d orbitals.", "a_bond_joins_atoms_of_the_ideal_cut_within_A": 3.32, "percent_of_the_bulk's_bonds_lost": 57, "mean_change_in_a_bond's_length_percent": -4.2, "widest_distance_across_between_nuclei_A": 3.0, "percent_of_atoms_that_lost_a_bond": 100, "percent_of_the_conductance_on_those": 100}, "structure_in_PBEsol": {"repeat_A": [[6.7847, 0.0, 0.0]], "currents'_directions": {"[111]": [1.0, 0.0, 0.0]}, "atoms_A": [["Pt", 0.0, 3.55, 6.149], ["Pt", 4.51, 4.29, 7.431], ["Pt", 2.275, 5.03, 6.149], ["Pt", 2.275, 2.81, 4.867], ["Pt", 4.51, 2.07, 6.149], ["Pt", 4.51, 4.29, 4.867], ["Pt", 2.275, 2.81, 7.431]], "their_moments_muB": [0.26, 0.81, 0.81, 0.81, 0.81, 0.81, 0.81]}, "notes_on_the_results": {"doubts": ["In r²SCAN the conductance changes by over half within 0.1 eV of the chemical potential, so a small error in the levels would move it much."]}, "run_times": ["PBEsol relaxation of a bulk crystal, in VASP, 2 runs (1 atoms): 8 to 11 s each on 16 vCPUs (AMD EPYC).", "PBEsol bands of a bulk crystal, in VASP (1 atoms): 111 s on 16 vCPUs (AMD EPYC).", "r²SCAN relaxation of a bulk crystal, in VASP, 2 runs (1 atoms): 14 to 28 s each on 16 vCPUs (AMD EPYC).", "r²SCAN bands of a bulk crystal, in VASP (1 atoms): 319 s on 16 vCPUs (AMD EPYC).", "RPBE relaxation of a bulk crystal, in VASP, 2 runs (1 atoms): 6 to 22 s each on 16 vCPUs (AMD EPYC).", "RPBE bands of a bulk crystal, in VASP (1 atoms): 39 s on 16 vCPUs (AMD EPYC).", "PBEsol bands with spin–orbit coupling of a bulk crystal, in VASP (1 atoms): 564 s on 16 vCPUs (AMD EPYC).", "PBEsol relaxation of a wire, in VASP, 4 runs (7 atoms): 20 to 82 s each on 16 vCPUs (AMD EPYC).", "PBEsol single point of a wire, in VASP, 5 runs (7 atoms): 50 to 211 s each on 16 vCPUs (AMD EPYC, Intel Xeon).", "PBEsol bands of a wire, in VASP (7 atoms): 736 s on 16 vCPUs (AMD EPYC).", "PBEsol single point of a bulk crystal, in VASP (1 atoms): 16 s on 16 vCPUs (AMD EPYC).", "r²SCAN bands of a wire, in VASP (7 atoms): 1,212 s on 16 vCPUs (AMD EPYC).", "r²SCAN single point of a wire, in VASP (7 atoms): 561 s on 16 vCPUs (Intel Xeon).", "r²SCAN single point of a bulk crystal, in VASP (1 atoms): 33 s on 16 vCPUs (Intel Xeon).", "RPBE bands of a wire, in VASP (7 atoms): 420 s on 16 vCPUs (Intel Xeon).", "RPBE single point of a wire, in VASP (7 atoms): 61 s on 16 vCPUs (Intel Xeon).", "RPBE single point of a bulk crystal, in VASP (1 atoms): 31 s on 16 vCPUs (AMD EPYC)."]}